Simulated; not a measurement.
{"fragment": "CH2CHCH", "formula": "C3H4", "covered_by": "SiCl*, 6 in the cell, or 5.7 a nm²", "face": "δ-Ni₂Si(100)", "about": "Part of a network of reactions for the thermal atomic layer deposition of Ni2Si on itself. The slab was cut from the crystal at rev-vdW-DF2's lattice (a = 5.016, b = 3.715, c = 7.040 Å), and is 6.9 Å thick, with its lowest 44% of atoms held and Ni outermost. In rev-vdW-DF2 it had the lowest surface energy, by only 1 to 3%, of 57 endings of 9 low-index faces that aren't polar, each in its smallest cell, at chemical potentials midway between those of the film's equilibria with its two neighbouring solids. In rev-vdW-DF2's tests of this slab with Cl, CO and an adatom, a finer k-mesh than the energies' moved an energy of adsorption by up to 0.007 eV (0.5%), a wider cell (where the site was the same) by 0.009 eV (0.7%), and more held layers by 0.07 eV (5.0%), where the percentages are of those energies' mean size. The film is taken to be this form of the crystal, though it may grow in another, or be amorphous.", "method": "Plane-wave PAW DFT in our DFT code. rev-vdW-DF2 made the structures and vibrations, from starts that learned potentials proposed, and r²SCAN+rVV10, optB88-vdW and RPBE are single points on those structures. optB88-vdW is close kin to rev-vdW-DF2, so their agreement shows little. RPBE has no dispersion, so it binds large fragments too weakly, to the slab and to each other. A star marks what is adsorbed. Energies are electronic, with no zero-point energy unless they say so. PET-MAD ran with D3 dispersion. The slab is Ni48Si24, with its lowest 32 atoms held, in a cell of 1.05 nm² by 22.5 Å, with a dipole correction. Its k-mesh is 2×2 shifted for structures and 3×3 for energies, which are extrapolated from a Gaussian smearing of 0.2 eV. Each energy had a search for lower electronic states. rev-vdW-DF2's also tested for a magnet, and the other methods have spin only where it found one. In a bond or a structure the slab's atoms are marked (s) and the layer's (l), and z is from the slab's highest atom under the layer alone. Atoms count as bonded within 1.22 times the sum of their covalent radii plus 0.1 Å, and hollows of different stacking aren't told apart. Wavenumbers are with the slab held still, so by the reduced mass the stretch of a bond to one of its atoms is too low, by up to about half where that atom is much the lighter. The layer is held still too, so the stretch of a heavy atom's bond to one of its light atoms can be several times too low. The layer's copies are spectators, and whatever the equation names is added to them. Every structure has that same count, which stay whole on the slab but are arranged anew, and its energy is taken against the layer alone, as its own search arranged it, which needn't be the lowest way. What is added can squeeze the spectators into the rest of a small cell, which can cost more than on a wide face at this coverage. Only a metal atom that is added, bare or in a complex, may bond to spectators, and not if one of its ligands is their like. Any other bond to one counts as another species, and so as another step. Whether such a layer would form, or last at a process's temperature, isn't tested here.", "the_layer_alone_in_rev-vdW-DF2": {"copies_by_their_bonds": {"Si to 3 Ni and 1 Si": 3, "Si to 2 Ni": 2, "Si to 3 Ni": 1}, "contacts_of_bonding_length_between_copies": {"Si–Si": 3}}, "known_errors": ["Against 9 binding energies of H, O and small molecules on Ru, Rh and Ir, derived from measurements, the mean absolute error was 0.33 eV (29% of the mean size) in rev-vdW-DF2, 0.49 (43%) in r²SCAN+rVV10, 0.33 (29%) in optB88-vdW and 0.29 (25%) in RPBE. In rev-vdW-DF2, all of them were too strong. RPBE's error is mostly that of NH₃ and two alkanes, which it binds too weakly or not at all. In rev-vdW-DF2, 7 differences between them of over 0.2 eV (0.61 on average) were 25% off, and 100% had the right sign. So rev-vdW-DF2 missed our pass mark (0.2 eV and 25%, with differences under 50% off and 85% right in sign). Trends between faces are barely tested. No measured case had a halogen, a precursor or a large ligand, or was on Mo or a compound.", "That check is of clean faces. Among spectators only two values were checked, water's binding among O on Ru and CO's barrier to burning among O on Rh (with 0.44 of a layer, against the measured 0.5), and the mean absolute error was 0.18 eV (20% of the mean size) in rev-vdW-DF2, 0.33 (37%) in r²SCAN+rVV10, 0.18 (21%) in optB88-vdW and 0.27 (30%) in RPBE. These are too few for a pass.", "A lower arrangement may exist. A fragment that is no step's reactant has seldom had such a start.", "Of 161 random states and tops on covered faces, a search twice as long from another seed found one lower by over 0.1 eV for 29 (18%), by 1.12 eV at most, and only a higher one for 25. It found one for 1 of the 2 that had none.", "In 14 random cases with no spin in the narrower cells, VASP's r²SCAN+rVV10 gave the saddles' heights over their two ends within 0.008 eV of this program's on average (1.0% of their mean size), and 0.04 eV at worst."], "search": "The learned potential PET-MAD relaxed 64 starts, and then 32 changes to the lowest. Some were set aside, as it bonded to a spectator (9 starts); a spectator broke up (9 starts); it broke up (6 starts); a spectator rose out of contact with the slab (1 start). Another learned potential relaxed the lowest again. DFT relaxed 5 of the proposed structures.", "reaction": "3 CH4(g) → CH2CHCH* + 4 H2(g)", "its_energy_eV": {"covered": {"rev-vdW-DF2": 3.13, "r²SCAN+rVV10": 3.53, "optB88-vdW": 3.0, "RPBE": 4.31, "range": "1.31 eV, 38% of their mean size (0.53 eV without RPBE)", "signs": "agree"}, "clean": {"rev-vdW-DF2": 2.85, "r²SCAN+rVV10": 3.05, "optB88-vdW": 2.86, "RPBE": 3.85}}, "rise_from_the_clean_face_eV": {"rev-vdW-DF2": 0.29, "r²SCAN+rVV10": 0.48, "optB88-vdW": 0.14, "RPBE": 0.46, "range": "0.34 eV, 99% of their mean size (0.34 eV without RPBE)", "signs": "agree"}, "in_rev-vdW-DF2": {"bonded": "C to 1 Ni and 1 Si; C to 1 Ni (×2)", "bonded_on_the_clean_face": "C to 1 Ni and 1 Si; C to 1 Ni (×2)", "bonds_to_the_slab_Å": {"C1–Si(s)": [1.87], "C1–Ni(s)": [2.03], "C3–Ni(s)": [2.16], "C5–Ni(s)": [2.07]}, "own_bonds_Å": {"C1–H2": 1.1, "C1–C3": 1.41, "C3–H4": 1.1, "C3–C5": 1.48, "C5–H6": 1.1, "C5–H7": 1.1}, "bader_charge_e": -0.85, "bader_charges_e": {"C1": -0.81, "H2": 0.05, "C3": -0.07, "H4": 0.05, "C5": -0.14, "H6": 0.03, "H7": 0.04}, "work_function_eV": {"the_layer_alone": 5.45, "with_it": 5.35}, "wavenumbers_cm-1": "160 188 281 365 459 475 560 694 764 875 949 1047 1106 1174 1275 1388 1392 2934 2988 3017 3040", "to_the_nearest_spectators_Å": ["C3–Si(l) 3.20", "C5–Si(l) 3.27", "H6–Cl(l) 3.37"], "structure_Å": "C1 0.00 0.00 1.03; H2 0.62 -0.76 1.53; C3 -0.19 1.21 1.73; H4 0.37 1.31 2.66; C5 -1.35 2.13 1.65; H6 -2.28 1.55 1.59; H7 -1.38 2.78 2.53; Si(s) -0.61 -0.45 -0.68; Ni(s) 1.15 1.34 0.03; Ni(s) -1.55 3.52 0.12; Si(l) 2.87 2.07 1.34; Si(l) -3.37 4.61 0.97; Cl(l) -4.86 0.08 3.19"}, "run_times": ["a search for a fragment's layers with the learned potential PET-MAD (100 atoms): 3,895 s on 16 vCPUs (AMD EPYC).", "anneals by molecular dynamics, and relaxations with a learned potential, and not DFT (84 atoms): 102 s on one shared H100.", "relaxations with a learned potential, and not DFT, 2 runs (84 to 91 atoms): 1 to 2 s each on one shared H100.", "rev-vdW-DF2 relaxation of a slab in our DFT code, 10 runs (84 to 91 atoms): 56 to 520 s each on 16 vCPUs (AMD EPYC, Intel Xeon).", "rev-vdW-DF2 single point on a slab in our DFT code, with a search for lower electronic states, 5 runs (84 to 91 atoms): 60 to 517 s each on 16 vCPUs (AMD EPYC, Intel Xeon).", "a search for a fragment's poses with the learned potential PET-MAD (79 atoms): 329 s on 16 vCPUs (AMD EPYC).", "a search for a fragment's poses among spectators with the learned potential PET-MAD (91 atoms): 502 s on 16 vCPUs (Intel Xeon).", "r²SCAN+rVV10 single point on a slab in our DFT code, with a search for lower electronic states, 2 runs (84 to 91 atoms): 192 to 262 s each on 16 vCPUs (Intel Xeon).", "optB88-vdW single point on a slab in our DFT code, with a search for lower electronic states, 2 runs (84 to 91 atoms): 49 to 88 s each on 16 vCPUs (AMD EPYC, Intel Xeon).", "RPBE single point on a slab in our DFT code, with a search for lower electronic states, 2 runs (84 to 91 atoms): 46 to 79 s each on 16 vCPUs (AMD EPYC, Intel Xeon).", "rev-vdW-DF2 force constants of an adsorbate by finite differences in our DFT code, 2 runs (91 atoms): 313 to 358 s each on 16 vCPUs (AMD EPYC, Intel Xeon)."]}